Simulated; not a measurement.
{"formula": "Ti2Nb3Cu2", "space_group": "C2/m", "property": "orbital make-up of the electronic states", "method": {"name": "r²SCAN, with Löwdin's projections of the states", "program": "our DFT code", "known_error": "In our tests on 61 crystals, our DFT code and VASP agreed within 0.05 eV on a centre and 1 point on a share nine times in ten, but another choice of orbitals often changes a share by 10 to 60% of itself, and typically moves a centre by 0.1 eV, or by 0.3 for an early metal's d and 0.7 for a metal's p."}, "notes": ["Our DFT code projects the states on free atoms' orbitals, made orthogonal by Löwdin's method, and our own script averages over energy, so counts and shares are approximate.", "A shell's centre is the mean energy of the middle 80% of its filled states, over all its element's atoms, and its marks are the means around their 10% and 90% points. Its count includes its share of the bonds, so a formally empty shell has one too.", "Energies are from the Fermi level, and states are counted down to −12 eV, or −17 for Ti 3d and Nb 4d. A shell may have gaps between its marks, so its centre is a mean and needn't be a level. Weight in a distant band can pull a mark far out, and the centre too.", "Densities of states are of both spins, and are converged to about 5%, except beside narrow peaks and in dips. Those at the Fermi level are averaged over about 0.1 eV, so beside a steep edge they take in its tail.", "The rest of the states lies in shells that aren't named, such as most elements' outer s, or in no orbital, as between the atoms. Most metals' empty p shells aren't projected on, so their neighbours' counts and shares take in part of that weight.", "The remaining notes are on the crystal's structure and ground state.", "r²SCAN can give a metal moments that are too large, or that the real one lacks, and can choose the wrong order."], "caution": "The crystal's structure or ground state is in some doubt; see the notes after the results.", "structure": {"cell": {"a": 18.032, "b": 4.443, "c": 2.786, "beta": 90.7}, "sites": [["Ti", "4i", 0.1619, 0, 0.4388], ["Nb", "2a", 0, 0, 0], ["Nb", "4i", 0.4248, 0, 0.307], ["Cu", "4i", 0.2876, 0, 0.9702]], "relaxed_in": "r²SCAN", "starting_structure": "a calculated one from the Alexandria database"}, "values": {"filled_shells": {"Ti 3d": {"electrons_per_atom": 2.9, "centre_eV": -1.44, "lower_mark_eV": -3.9, "upper_mark_eV": -0.2}, "Nb 4d": {"electrons_per_atom": 4.4, "centre_eV": -1.76, "lower_mark_eV": -3.5, "upper_mark_eV": -0.4}, "Cu 3d": {"electrons_per_atom": 9.6, "centre_eV": -3.39, "lower_mark_eV": -4.2, "upper_mark_eV": -2.4}}, "states_at_the_fermi_level_per_eV_per_atom": 0.92, "mean_states_per_eV_per_atom_in_ranges_from_the_fermi_level": {"−1.5 to 0 eV": 1.09, "−0.3 to 0 eV": 1.04, "0 to 0.3 eV": 0.84, "0 to 1.5 eV": 0.75}, "shares_at_the_fermi_level_percent": {"Nb 4d": 41, "Ti 3d": 38, "Cu 3d": 5, "the rest": 16}, "states_at_the_fermi_level_per_eV_per_atom_of_its_element": {"Ti 3d": 1.22, "Nb 4d": 0.89, "Cu 3d": 0.15}}, "ground_state": {"method": "r²SCAN", "program": "our DFT code", "energy_above_hull_meV_per_atom": 86, "magnetic_order": "ferromagnetic", "kind_of_order_is_decided_in_this_method": false}, "notes_on_the_results": {"notes": ["Within 1.5 eV of the Fermi level the density of states, per eV and atom and averaged over about 0.1 eV, is highest (1.32) at −0.65 eV. Within 1.5 eV of the Fermi level it is lowest (0.58) at +1.40 eV.", "The remaining notes are on the crystal's structure and ground state.", "The magnetic order is undecided, since the lowest states are too close to rank with confidence."]}, "run_times": {"this_property": ["Our DFT code, r²SCAN single point with density of states (7 atoms, 832 k-points, 5,175-point k-mesh for the density of states, spin-polarised): 89 s on 16 vCPUs (AMD EPYC)."]}}